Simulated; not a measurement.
{"formula": "IrSn2", "space_group": "Fm-3m", "property": "relaxed structure and ground state", "method": {"name": "PBE0", "program": "dft", "in_general": "The crystal is relaxed with density functional theory in a plane-wave PAW code, using PBE0, a hybrid functional with a quarter of exact exchange, with spin. DFT starts from a learned potential's guess (PET-MAD or PET-OMat) where that lies near the starting structure, and from the starting structure too where the guess goes far. A few collinear magnetic orders are tried wherever a moment survives, and the relaxation keeps the starting symmetry unless such an order lowers it. All this is at 0 K, for perfectly ordered crystals, without zero-point energy, spin–orbit coupling, a Hubbard U or long-range dispersion forces. Here r²SCAN relaxes each crystal first and searches its magnetic orders. PBE0 then relaxes it again on a coarser k-mesh, and its energy is corrected to the usual mesh by the change that r²SCAN shows between the two. In HSE06, where we tested it, that leaves an error of about 2 meV per atom in an insulator, and up to 20 in a metal. Where both functionals give a crystal no moments and a gap of over 0.15 eV, and r²SCAN shows that the coarser mesh displaces its structure, that is corrected in the same way."}, "notes": ["PBE0 began from r²SCAN's result, and ran on a coarser k-mesh. Its energy is corrected to the usual mesh by the change that r²SCAN shows between the two, which in a metal leaves it uncertain by 5 to 20 meV per atom."], "values": {"volume_Å3_per_atom": 21.24, "density_g_per_cm3": 11.19, "formation_energy_eV_per_atom": -0.384, "band_gap_eV": 0.0, "magnetic_order": "none"}, "structure": {"cell": {"a": 6.341}, "sites": [["Ir", "4a", 0, 0, 0], ["Sn", "8c", 0.25, 0.25, 0.25]], "relaxed_in": "PBE0", "starting_structure": "a measured one from the Crystallography Open Database", "before_relaxation": {"space_group": "Fm-3m", "cell": {"a": 6.338}, "sites": [["Ir", "4a", 0, 0, 0], ["Sn", "8c", 0.25, 0.25, 0.25]]}}, "measured": ["Measured at an unlisted temperature: a = 6.338 Å (Wyckoff, Crystal Structures, volume 1, 1963; COD 9009019). The relaxed volume is 0.1% larger."], "notes_on_the_results": {"notes": ["Relaxed IrSn₂: space group Fm-3m, 3 atoms in the primitive cell, 21.24 Å³ per atom, 11.19 g/cm³", "Neighbours: Ir has 8 Sn at 2.75 Å [cube]. Sn has 4 Ir at 2.75 Å and 6 Sn at 3.17 Å.", "Formation energy: −0.384 eV per atom, from fcc Ir (space group Fm-3m) and grey Sn (space group Fd-3m).", "Magnetism: no moments. No lower state with moments came from a search in r²SCAN, or from a start with high spins in PBE0.", "r²SCAN had relaxed the crystal to 21.51 Å³ per atom.", "Band gap (PBE0): none, so it is a metal."]}, "run_times": {"this_calculation": ["r²SCAN single point, 6 runs (3 atoms): from 4 s (5×5×5 k-mesh, spin-polarised) to 11 s (8×8×8 k-mesh, spin-polarised, light settings) on 4 vCPUs (Intel Xeon), summing to 41 s.", "r²SCAN relaxation, 2 runs (3 atoms): 5 s (8×8×8 k-mesh, 4 steps) and 20 s (15×15×15 k-mesh, 5 steps) on 4 vCPUs (Intel Xeon).", "PBE0 single point, 3 runs (3 atoms, 7×7×7 k-mesh): from 14 s to 20 s (spin-polarised) on 16 vCPUs (AMD EPYC), summing to 53 s.", "PBE0 relaxation (3 atoms, 7×7×7 k-mesh, 4 steps): 40 s on 16 vCPUs (AMD EPYC).", "Together these used 29 vCPU-minutes."]}}